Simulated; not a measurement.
{"formula": "Mn2I5Br", "space_group": "Pm", "property": "relaxed structure and formation energy", "method": {"name": "r²SCAN+U+rVV10 (U = 1.7 eV on Mn)", "program": "dft", "known_error": "On oxides and halides with a U in our tests, it missed measured formation enthalpies by 0.03 eV per atom and volumes by 2% on average. Its competing phases and elements may have used any of our builds. Put on one zero, their energies agreed within 0.13 meV per atom in nine of ten, but about one magnetic run in fifty ended in another state."}, "notes": ["A learned potential took the relaxation's first steps, and DFT finished it. No distortion of lower symmetry was looked for, except any that an order of spins or orbitals brings, so the crystal may be unstable against one.", "The values with spin–orbit coupling rest on a further run, with no atom moved and the spins started along c. All the others leave it out.", "The hull is built from a list of measured and predicted phases of these elements, in the same method. Most of those were relaxed by a learned potential and then loosely by DFT, which in a few left the potential's cell as it was.", "The energies of the metals with a U, and of O₂, F₂ and Cl₂, each have a shift that is fitted to measured formation enthalpies.", "A label such as I1 counts that element's sites, in the structure's order.", "The formation energy is relative to Mn's fitted energy, solid I₂ and solid Br₂.", "Our list of phases has no other structure of this formula, so none was compared.", "r²SCAN+U+rVV10 can choose the wrong magnetic order, or give one to a crystal that really has none."], "caution": "Some of these results are doubtful; see the notes after them.", "structure": {"cell": {"a": 6.374, "b": 7.081, "c": 6.466, "beta": 108.93}, "sites": [["Mn", "2c", 0, 0.2551, 0], ["I", "1a", 0.0026, 0, 0.3412], ["I", "1a", 0.3487, 0, 0.0037], ["I", "1a", 0.6876, 0, 0.6895], ["I", "1b", 0.0507, 0.5, 0.6683], ["I", "1b", 0.3315, 0.5, 0.3241], ["Br", "1b", 0.7007, 0.5, 0.0108]], "relaxed_in": "r²SCAN+U+rVV10 (U = 1.7 eV on Mn)", "before_relaxation": {"source": "a calculated one from the Open Quantum Materials Database", "space_group": "Amm2", "cell": {"a": 6.567, "b": 12.595, "c": 7.242}, "sites": [["Mn", "4c", 0.2518, 0, 0], ["I", "2a", 0, 0, 0.3047], ["I", "4d", 0, 0.1516, 0.8429], ["I", "4e", 0.5, 0.1527, 0.1599], ["Br", "2b", 0.5, 0, 0.7269]]}}, "values": {"formation_energy_eV_per_atom": -0.568, "energy_above_hull_meV_per_atom": 145, "band_gap_eV": 0.0, "states_at_fermi_level_per_eV_per_atom": 0.14, "unenhanced_sommerfeld_coefficient_mJ_per_K2_per_mol_of_atoms": 0.33, "density_g_per_cm3": 4.96, "volume_Å3_per_atom": 34.51, "magnetic_order": "antiferromagnetic", "kind_of_order_is_decided_in_this_method": true, "net_moment_μB_per_formula_unit": 0.0, "formation_energy_with_spin_orbit_eV_per_atom": -0.565, "band_gap_with_spin_orbit_eV": 0.0, "states_at_fermi_level_with_spin_orbit_per_eV_per_atom": 0.18, "dimensions_of_bonding": 1, "is_polar": true, "nearest_neighbours_Å": {"Mn–Br": 2.6, "Mn–I": 2.85}, "neighbours": {"Mn": "1 Br at 2.60 Å and 5 I at 2.85 to 3.00 Å [MnBrI₅ octahedron, angles 78 to 103°]", "I1 and I3": "2 Mn at 2.85 to 2.94 Å (76 to 79° apart) and 2 I at 3.41 to 3.57 Å", "I2, I4 and I5": "2 Mn at 2.86 to 3.00 Å and 1 I at 3.28 to 3.41 Å", "Br": "2 Mn at 2.60 Å (84° apart)"}, "shortest_distances_of_other_pairs_Å": {"Mn–Mn": 3.47}, "lowest_mixture_of_other_formulas": [{"formula": "MnI2", "space_group": "P-3m1", "share_of_atoms": 0.562, "formation_energy_eV_per_atom": -0.848, "structure_is_from": "the Materials Project"}, {"formula": "I2", "share_of_atoms": 0.25}, {"formula": "MnBr2", "space_group": "P-3m1", "share_of_atoms": 0.188, "formation_energy_eV_per_atom": -1.259, "structure_is_from": "the Materials Project"}], "energy_above_that_mixture_meV_per_atom": 145}, "notes_on_the_results": {"notes": ["The states at the Fermi level are averaged over about 0.1 eV. Its bands overlap so little that this average may be what gives it most of them, so they and the Sommerfeld coefficient are only rough.", "The crystal's relaxation began in space group Amm2 with 8 atoms in the primitive cell, and didn't keep that symmetry.", "Through its 5 I and 1 Br, Mn shares faces with 2 Mn.", "The strongest bonds, judged by their lengths, form chains, and the shortest contact between those is I–I at 3.28 Å.", "Occupations of the d shells' natural orbitals, out of 1 for each spin, with U = 1.7 eV on Mn: Mn, majority 1.00 × 4, 0.97 and minority 0.13, 0.11, 0.03 × 2, 0.02.", "The electrons with a U may settle in several states, and this is the lowest that a search found in this cell.", "It has no gap, as the valence and conduction bands overlap, by at least 0.03 eV.", "With spin–orbit coupling it has no gap, as the valence and conduction bands overlap by at least 0.06 eV. Without it there is none, as they overlap by at least 0.03 eV. The two overlaps come from different k-points, so a change in them needn't all be the coupling's.", "The crystal comes out as a metal with its U, which suits insulators: a U favours moments, and an order of charges or orbitals that would open a gap can be missed."]}, "run_times": {"relaxation_and_ground_state": ["The learned potential PET-OMat, first guess at the structure, which DFT may not use (8 atoms): 7 s on 4 vCPUs (AMD EPYC).", "r²SCAN+U+rVV10 single point, 25 runs (spin-polarised): from 28 s to 49 s (both of those: 8 atoms, 64 k-points, light settings) on 4 vCPUs (Intel Xeon), summing to 16 min.", "r²SCAN+U+rVV10 single point, 39 runs (spin-polarised, light settings): from 10 s (16 atoms, 36 k-points) to 62 s (32 atoms, 16 k-points) on 16 vCPUs, summing to 14 min.", "r²SCAN+U+rVV10 search for the lowest filling of the orbitals, 3 runs (spin-polarised, light settings): from 38 s (16 atoms, 4 k-points) to 52 s (8 atoms, 8 k-points) on 4 vCPUs (Intel Xeon), summing to 2.1 min.", "r²SCAN+U+rVV10 relaxation, 20 runs (spin-polarised): from 40 s (8 atoms, 144 k-points, 5 steps) to 4.0 min (16 atoms, 72 k-points, 8 steps) on 16 vCPUs, summing to 42 min.", "r²SCAN+U+rVV10 single point with band energies, 3 runs (16 atoms, 192 k-points, spin-polarised): from 82 s (bands at 15 k-points) to 3.6 min (bands at 120 k-points) on 16 vCPUs (Intel Xeon), summing to 6.4 min.", "r²SCAN+U+rVV10 single point with density of states (16 atoms, 36 k-points, 288-point k-mesh for the density of states, spin-polarised): 2.5 min on 16 vCPUs (Intel Xeon).", "r²SCAN+U+rVV10+SOC single point with density of states (16 atoms, 36 k-points, 288-point k-mesh for the density of states): 3.3 min on 16 vCPUs (Intel Xeon).", "r²SCAN+U+rVV10+SOC single point with band energies (16 atoms, 36 k-points, bands at 14 k-points): 2.2 min on 16 vCPUs (Intel Xeon).", "Together these used 20 vCPU-hours."]}}